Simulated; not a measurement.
{"formula": "NaMg3(CO3)4", "space_group": "R32", "property": "relaxed structure and formation energy", "method": {"name": "r²SCAN", "program": "dft", "known_error": "On oxides and halides in our tests, it missed measured formation enthalpies by 0.07 eV per atom and volumes by 1% on average. Its competing phases and elements may have used any of our builds. Put on one zero, their energies agreed within 0.13 meV per atom in nine of ten, but about one magnetic run in fifty ended in another state."}, "notes": ["A learned potential took the relaxation's first steps, and DFT finished it. No distortion of lower symmetry was looked for, except any that an order of spins or orbitals brings, so the crystal may be unstable against one.", "The hull is built from a list of measured and predicted phases of these elements, in the same method. Most of those were relaxed by a learned potential and then loosely by DFT, which in a few left the potential's cell as it was.", "The states at the Fermi level are averaged over about 0.1 eV.", "A label such as C1 counts that element's sites, in the structure's order.", "The formation energy is relative to bcc Na, hcp Mg, graphite and O₂ molecules.", "Our list of phases has no other structure of this formula, so none was compared.", "Without a U, r²SCAN can turn an insulating oxide or halide with moments into a metal.", "r²SCAN can give a metal moments that are too large, or that the real one lacks, and can choose the wrong order."], "caution": "Some of these results are doubtful; see the notes after them.", "structure": {"cell": {"a": 9.49, "c": 7.859}, "sites": [["Na", "3a", 0, 0, 0], ["Mg", "9d", 0.5468, 0, 0], ["C", "3b", 0, 0, 0.5], ["C", "9e", 0.454, 0, 0.5], ["O", "9e", 0.5898, 0, 0.5], ["O", "9e", 0.8651, 0, 0.5], ["O", "18f", 0.0113, 0.2111, 0.1885]], "relaxed_in": "r²SCAN", "before_relaxation": {"source": "a calculated one from the Alexandria database", "space_group": "R32", "cell": {"a": 9.602, "c": 8.011}, "sites": [["Na", "3a", 0, 0, 0], ["Mg", "9d", 0.5456, 0, 0], ["C", "3b", 0, 0, 0.5], ["C", "9e", 0.4553, 0, 0.5], ["O", "9e", 0.591, 0, 0.5], ["O", "9e", 0.8653, 0, 0.5], ["O", "18f", 0.0096, 0.2099, 0.1899]]}}, "values": {"formation_energy_eV_per_atom": -2.01, "energy_above_hull_meV_per_atom": 36, "cohesive_energy_eV_per_atom": 5.55, "band_gap_eV": 0.0, "states_at_fermi_level_per_eV_per_atom": 0.33, "unenhanced_sommerfeld_coefficient_mJ_per_K2_per_mol_of_atoms": 0.79, "density_g_per_cm3": 2.73, "volume_Å3_per_atom": 10.22, "magnetic_order": "ferromagnetic", "kind_of_order_is_decided_in_this_method": false, "net_moment_μB_per_formula_unit": 1.0, "dimensions_of_bonding": 3, "is_polar": false, "nearest_neighbours_Å": {"C–O": 1.27, "Mg–O": 2.02, "Na–O": 2.45}, "neighbours": {"Na": "6 O at 2.45 Å [NaO₆ trigonal prism; 6 more O at 3.15 Å]", "Mg": "6 O (2 at 2.02, 2 at 2.09 and 2 at 2.10 Å) [MgO₆ octahedron, angles 77 to 97°]", "C1 and C2": "3 O at 1.27 to 1.29 Å", "O1 and O2": "1 C at 1.28 to 1.29 Å and 2 Mg at 2.09 to 2.10 Å", "O3": "1 C at 1.27 Å, 1 Mg at 2.02 Å and 1 Na at 2.45 Å"}, "shortest_distances_of_other_pairs_Å": {"Mg–Mg": 3.28, "Na–Mg": 3.82}, "lowest_mixture_of_other_formulas": [{"formula": "MgCO3", "space_group": "R-3c", "share_of_atoms": 0.75, "formation_energy_eV_per_atom": -2.211, "structure_is_from": "the Materials Project"}, {"formula": "Na2C2O5", "space_group": "P-1", "share_of_atoms": 0.225, "formation_energy_eV_per_atom": -1.72, "structure_is_from": "our own calculations"}, {"formula": "O2", "space_group": "C2/m", "share_of_atoms": 0.025, "formation_energy_eV_per_atom": -0.028, "structure_is_from": "the Materials Project"}], "energy_above_that_mixture_meV_per_atom": 36}, "notes_on_the_results": {"notes": ["Through its 6 O, Na shares corners with 6 Mg and 6 C. Through its 6 O, Mg shares edges with 2 Mg, and corners with 2 Na and 6 C. Through its 3 O, C1 shares corners with 6 Mg. Through its 3 O, C2 shares corners with 2 Na and 4 Mg.", "The magnetic order is undecided, since a rougher run with opposed spins, which are slight within the atomic spheres, ended near or below parallel spins and wasn't followed up.", "Any gap is under 0.05 eV. Its Fermi level lies about 0.1 eV below a gap of about 5.7 eV, with 1 hole between them for every 20 atoms. A functional without exact exchange, or a high symmetry, can spread out a carrier that the real crystal traps."]}, "run_times": {"relaxation_and_ground_state": ["The learned potential PET-MAD, first guess at the structure, which DFT may not use (20 atoms): 13 s on 4 vCPUs (AMD EPYC).", "r²SCAN single point, 5 runs (20 atoms): from 15 s (100 k-points, light settings) to 32 s (100 k-points, spin-polarised, light settings) on 4 vCPUs (Intel Xeon), summing to 2.0 min.", "r²SCAN single point, 8 runs: from 8 s (20 atoms, 8×8×8 k-mesh) to 35 s (20 atoms, 8×8×8 k-mesh, spin-polarised) on 16 vCPUs, summing to 2.1 min.", "r²SCAN relaxation, 2 runs (20 atoms, 176 k-points): 12 s (4 steps) and 25 s (spin-polarised, 5 steps) on 16 vCPUs (Intel Xeon).", "r²SCAN single point with band energies, 2 runs (20 atoms, 8×8×8 k-mesh, spin-polarised): 20 s (bands at 45 k-points) and 31 s (bands at 164 k-points) on 16 vCPUs (AMD EPYC).", "Together these used 66 vCPU-minutes."]}}